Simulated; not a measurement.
{"formula": "CaMnSnO4", "space_group": "Imma", "property": "magnetocrystalline anisotropy and orbital moments", "method": {"name": "r²SCAN with spin–orbit coupling, in the projected form, by second variation, without the spins' canting", "program": "dft", "known_error": "On insulators with first-row d³ or high-spin d⁵ ions in our tests, it missed the measured anisotropy by up to 0.35 meV per magnetic atom. On eight of those in the DFT code, second variation missed by up to 0.13 meV, which was half of that crystal's measured value, and gave the wrong sign for one with a tiny anisotropy. r²SCAN has no unique form for spins that can tilt. On 60 random magnets with small cells, in the DFT code but with older PAW data and coarser k-meshes, the spin–orbit part in its multicollinear form, which we trust less, differed from the projected form's by a median of 21%, and had the other sign for 6."}, "notes": ["These values belong to the calculated collinear order, which may well not be the real one, and another order would have others.", "Spin–orbit coupling is added to the collinear state by second variation. In r²SCAN the spin moments within atomic spheres are Mn ±4.22 μB. This calculation leaves out the U, so its moments and gap differ from the ground state's. Without spin–orbit coupling, and on a rough k-mesh, the gap is about 0.6 eV.", "The anisotropy is for 0 K, and includes the dipolar energy. We haven't tested the orbital moments against measurements.", "The remaining notes are on the crystal's structure and ground state.", "In our tests on oxides of divalent Mn or Ni, the gap in r²SCAN with a U was mostly too narrow, by up to 1.8 eV.", "r²SCAN+U can choose the wrong magnetic order, or give one to a crystal that really has none."], "caution": "Some of these results are doubtful; see the notes after them.", "values": {"anisotropy_constant_MJ_per_m3": 0.072, "anisotropy_energy_meV_per_magnetic_atom": 0.043, "easy_axis": "c", "hard_axis": "b", "direction_is_clear_of_the_known_error": false, "orbital_moments_μB": {"spins along c": {"Mn": 0.002}, "spins along a": {"Mn": 0.001}}}, "structure": {"cell": {"a": 6.379, "b": 6.423, "c": 9.354}, "sites": [["Ca", "4e", 0, 0.25, 0.613], ["Mn", "4a", 0, 0, 0], ["Sn", "4c", 0.25, 0.25, 0.25], ["O", "8h", 0, 0.0333, 0.2446], ["O", "8i", 0.2288, 0.25, 0.0323]], "relaxed_in": "r²SCAN+U (U = 1.7 eV on Mn)", "starting_structure": "a calculated one from the Alexandria database"}, "ground_state": {"method": "r²SCAN+U", "program": "dft", "energy_above_hull_meV_per_atom": 52, "magnetic_order": "antiferromagnetic"}, "notes_on_the_results": {"notes": ["In the calculated order, spins are opposed in all of the Mn–Mn pairs at 3.21 Å. The real crystal's pattern can be another.", "The easiest direction comes out as c. Spins along a cost 0.043 meV per magnetic atom more, and along b, the hardest, 0.152. The barrier between the first two is K = 0.072 MJ/m³. K is less than semilocal functionals usually miss by in an insulator, so which direction is easier isn't settled.", "In meV per magnetic atom, the energy along a less that along c is made of +0.0395 from spin–orbit coupling in second variation and +0.0037 from the dipolar fields between the atoms (without a sample's shape). Half the change in each element's spin–orbit energy is Ca −0.0008, Mn +0.0076, Sn +0.0232, O +0.0088. That splits what two elements cause together equally between them, and would add up to the first part if second order were exact.", "Orbital moments are means over a site's atoms, projected on orthogonalised (Löwdin) atomic orbitals, in second variation, and positive where parallel to the atom's spin.", "The dipolar part is summed over the spin density of the run without spin–orbit coupling. It leaves out each atom's field on itself, taking an atom to be all the points that lie nearest to it. With touching spheres as the atoms, it would be +0.0073 meV per magnetic atom, in place of +0.0037.", "In its projected form, r²SCAN sees the spin density only along the direction that is being tested, so a tilt of the spins away from that direction has no exchange field. Symmetry lets the spins cant when they lie along some of these directions. The projected form leaves out the energy of that canting, which can exceed the whole anisotropy, and reverse its sign. Second variation in the multicollinear form, which includes canting but can also give an ion a false anisotropy, above all one of spin ½, would make the whole energy along a less that along c +0.042 meV per magnetic atom, in place of +0.043.", "The finest k-mesh has 432 points, with a smearing of 0.05 eV. The directions are compared by their free energies at that smearing. The PAW data and the cutoff, of 594 eV, are the defaults of the DFT code."]}, "run_times": {"this_property": ["r²SCAN single point, 2 runs (28 atoms, spin-polarised): 9 s (24 k-points) and 11 s (54 k-points) on 8 vCPUs (Intel Xeon).", "NumPy and SciPy, dipolar sum over the spin density: 9 s on 8 vCPUs (Intel Xeon).", "r²SCAN single point with force-theorem magnetic anisotropy, continued from the converged state, 2 runs (28 atoms, 54 k-points, 432-point k-mesh for the non-self-consistent bands, spin-polarised): 3.4 to 4.0 min each on 8 vCPUs (Intel Xeon).", "Together these used 63 vCPU-minutes."]}}